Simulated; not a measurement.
{"step": "BC* → B* + C*", "face": "Ru(10-15)", "about": "Part of a survey of atoms and small clusters of C, B, Si and P, some with N or O, which a precursor or co-reactant might leave in the thermal atomic layer deposition of Ru on itself. The slab was cut from the crystal at rev-vdW-DF2's lattice (a = 2.711, c = 4.276 Å), and is 7.2 Å thick, with its lowest 50% of atoms held. It has narrow (0001) terraces, between steps of both close-packed sorts. In rev-vdW-DF2's tests of this slab with Cl, CO and an adatom, a finer k-mesh than the energies' moved an energy of adsorption by up to 0.01 eV (0.6%), a wider cell (where the site was the same) by 0.01 eV (0.6%), and more held layers by 0.13 eV (7.0%), where the percentages are of those energies' mean size.", "method": "Plane-wave PAW DFT in our DFT code. rev-vdW-DF2 made the structures and vibrations, from starts that learned potentials proposed, and r²SCAN+rVV10, optB88-vdW and RPBE are single points on those structures. optB88-vdW is close kin to rev-vdW-DF2, so their agreement shows little, and RPBE has no dispersion, so it binds large fragments too weakly. A star marks what is adsorbed. Each fragment is alone in its cell on a clean face, where a film that grows is crowded and rough. Energies are electronic, with no zero-point energy unless they say so. The slab is Ru80, with its lowest 40 atoms held, in a cell of 1.35 nm² by 22.5 Å, with a dipole correction. Its k-mesh is 2×2 shifted for structures and 3×3 for energies, which are extrapolated from a Gaussian smearing of 0.2 eV. Each energy had a search for lower electronic states. rev-vdW-DF2's also tested for a magnet, and the other methods have spin only where it found one. Wavenumbers are with the slab held still, so by the reduced mass the stretch of a bond to one of its atoms is too low, by up to about half where that atom is much the lighter. Reactants and products are each at their lowest found, and apart, from runs that aren't among those timed here. Atoms count as bonded within 1.22 times the sum of their covalent radii plus 0.1 Å, and hollows of different stacking aren't told apart.", "search": "The learned potential PET-MAD began 18 scans and 40 guesses with the bonds half made, and refined the lowest, which it also tried at 24 other places. Another learned potential climbed from 32 copies of the lowest tops. DFT tried 1 of the lowest paths, and a lower one may exist. Moves between sites and conformers are taken to be faster than the step. One calculator jumped between all these structures, which is the likely cause of any warning on its trajectory's energy.", "known_errors": ["Against 15 barriers of small molecules on Ru, Rh, Ir and NiAl, derived from measurements (three are those of functionals that match molecular beams, one of them RPBE), the mean absolute error was 0.41 eV (46% of the mean size) in rev-vdW-DF2, 0.50 (55%) in r²SCAN+rVV10, 0.35 (39%) in optB88-vdW and 0.16 (18%) in RPBE. On average rev-vdW-DF2 put the 7 from the gas 0.56 eV (77%) too low, the 5 splittings on the surface 0.29 eV (31%) too low and the 3 recombinations 0.28 eV (22%) too high. In rev-vdW-DF2, 29 differences between them of over 0.2 eV (0.87 on average) were 58% off, and 86% had the right sign. So rev-vdW-DF2 missed our pass mark (0.2 eV and 25%, with differences under 50% off and 85% right in sign). RPBE met it. Trends between faces are barely tested. No measured case had a halogen, a precursor or a large ligand, or was on Mo or a silicide.", "No measured case had B, Si, P, a bare cluster or a C–C scission, and the error in an energy of formation grows with each atom.", "A random 162 steps were searched again on PET-MAD alone, about three times as hard and from another seed. In rev-vdW-DF2 its top was over 0.1 eV lower (about 14% of a typical barrier) in 24, and that much higher in 11. Only 10 of the lower ones were converged saddles that lead to the products, and those were at most 0.5 eV lower.", "As a test of the program alone, VASP made r²SCAN+rVV10 single points on the same structures for 1099 steps of smaller fragments without spin. Its barriers differed from our DFT code's by a mean 0.004 eV (0.6% of their mean size), and by at most 0.03."], "outcome": "The top is a saddle that was converged on DFT's forces, with a negative curvature along its mode. DFT relaxations from its two sides gave the structures before and after it. Those could stop at 0.05 eV/Å, so either may be a shelf and no true minimum.", "top_above_the_reactants_eV": {"rev-vdW-DF2": 1.08, "r²SCAN+rVV10": 1.08, "optB88-vdW": 1.11, "RPBE": 0.98, "range": "0.13 eV, 12% of their mean size (0.03 eV without RPBE)"}, "reaction_energy_eV": {"rev-vdW-DF2": -0.14, "r²SCAN+rVV10": -0.2, "optB88-vdW": -0.05, "RPBE": -0.16, "range": "0.15 eV, 109% of their mean size (0.15 eV without RPBE)", "signs": "agree"}, "rates": {"about": "By transition-state theory, at kT/h over the highest in free energy of the top and the two sides, with no tunnelling, diffusion or count of equivalent paths. Where two fragments meet, a constant is per site, and is to be multiplied by both coverages. The adsorbate's atoms vibrate harmonically on a rigid slab, with imaginary modes and those under 50 cm⁻¹ raised to that, which understates the entropy of what is loosely bound.", "°C": [200, 300, 400], "forward": {"rev-vdW-DF2_zero_point_change_to_the_top_eV": -0.03, "rev-vdW-DF2_prefactor_over_the_top_at_300_°C_per_s": "4.8e+12", "log10_rate_constant_per_s": {"rev-vdW-DF2": [1.5, 3.5, 4.9], "r²SCAN+rVV10": [1.6, 3.5, 4.9], "optB88-vdW": [1.2, 3.2, 4.6], "RPBE": [2.6, 4.4, 5.6], "range": [1.4, 1.2, 1.0], "range_without_RPBE": [0.4, 0.3, 0.3]}}, "backward": {"rev-vdW-DF2_zero_point_change_to_the_top_eV": -0.01, "rev-vdW-DF2_prefactor_over_the_top_at_300_°C_per_s": "6.0e+12", "log10_rate_constant_per_s": {"rev-vdW-DF2": [-0.1, 2.1, 3.7], "r²SCAN+rVV10": [-0.8, 1.6, 3.3], "optB88-vdW": [0.5, 2.7, 4.2], "RPBE": [0.7, 2.8, 4.3], "range": [1.5, 1.2, 1.0], "range_without_RPBE": [1.3, 1.1, 0.9]}}}, "in_rev-vdW-DF2": {"apart": {"BC*": "B to 4 Ru; C to 3 Ru", "B*": "B to 4 Ru", "C*": "C to 5 Ru"}, "along_the_path": {"before": {"eV_against_the_top_on_the_structures_mesh": -0.94, "parting_B1–C2_Å": 1.47, "bonded": "B to 3 Ru; C to 4 Ru"}, "top": {"eV_against_the_top_on_the_structures_mesh": 0.0, "parting_B1–C2_Å": 1.93, "bonded": "B to 5 Ru; C to 3 Ru"}, "after": {"eV_against_the_top_on_the_structures_mesh": -1.09, "parting_B1–C2_Å": 2.87, "bonded": "B to 4 Ru; C to 3 Ru"}}, "at_the_top": {"bonds_to_the_slab_Å": {"B1–Ru(s)": [2.11, 2.11, 2.14, 2.14, 2.46], "C2–Ru(s)": [1.86, 1.86, 2.38]}, "own_bonds_Å": {"B1–C2": 1.93}, "bader_charge_e": -0.58, "bader_charges_e": {"B1": 0.04, "C2": -0.62}, "work_function_eV": {"clean": 4.87, "with_it": 5.07}, "d_band_centre_of_the_bonded_atoms_when_clean_eV": -1.53, "largest_move_of_a_slab_atom_Å": 0.33, "wavenumbers_cm-1": "226i 337 439 496 581 704", "structure_Å": "B1 0.00 0.00 -0.16; C2 1.68 0.18 0.78; Ru(s) 1.26 0.14 -2.26; Ru(s) -0.78 -1.49 -1.47; Ru(s) -1.09 1.29 -1.47; Ru(s) 1.48 -1.50 0.00; Ru(s) 1.12 1.78 0.00; Ru(s) 3.43 0.37 -0.81"}}, "run_times": ["a search for a fragment's poses with the learned potential PET-MAD (82 atoms): 170 s on 16 vCPUs (AMD EPYC).", "a search for a step's saddles with the learned potential PET-MAD (82 atoms): 399 s on 16 vCPUs (AMD EPYC).", "rev-vdW-DF2 search for a saddle and its ends in our DFT code, with the learned potential PET-MAD choosing the steps (82 atoms): 2,086 s on 16 vCPUs (Intel Xeon).", "rev-vdW-DF2 relaxation of a slab in our DFT code (80 atoms): 45 s on 16 vCPUs (AMD EPYC).", "rev-vdW-DF2 single point on a slab in our DFT code, with a search for lower electronic states, 3 runs (80 to 82 atoms): 29 to 447 s each on 16 vCPUs (AMD EPYC).", "r²SCAN+rVV10 single point on a slab in our DFT code, with a search for lower electronic states, 2 runs (80 to 82 atoms): 156 to 493 s each on 16 vCPUs (AMD EPYC, Intel Xeon).", "optB88-vdW single point on a slab in our DFT code, with a search for lower electronic states, 2 runs (80 to 82 atoms): 54 to 163 s each on 16 vCPUs (AMD EPYC, Intel Xeon).", "RPBE single point on a slab in our DFT code, with a search for lower electronic states, 2 runs (80 to 82 atoms): 37 to 57 s each on 16 vCPUs (AMD EPYC).", "searches for saddles and their ends with a learned potential, and not DFT (82 atoms): 16 s on one shared H100.", "rev-vdW-DF2 force constants of an adsorbate by finite differences in our DFT code (82 atoms): 470 s on 16 vCPUs (Intel Xeon)."]}